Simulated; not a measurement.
{"formula": "Bi2Te2S", "space_group": "P2_1/m", "property": "relaxed structure and formation energy", "method": {"name": "r²SCAN+rVV10", "program": "dft", "known_error": "On compounds with a large volume per atom in our tests, it missed measured formation enthalpies by 0.06 eV per atom and volumes by 1.7% on average. Its competing phases and elements may have used one too. Put on one zero, their energies agreed within 0.13 meV per atom in nine of ten, but about one magnetic run in fifty ended in another state."}, "notes": ["DFT took every step of the relaxation. No distortion of lower symmetry was looked for, except any that an order of spins or orbitals brings, so the crystal may be unstable against one.", "The values with spin–orbit coupling rest on a further run, with no atom moved. All the others leave it out. In our tests on four compounds of Pb, formation energies lay 0.12 eV per atom below measured enthalpies on average without the coupling, and 0.03 below with it.", "The hull is built from a list of measured and predicted phases of these elements, in the same method. Most of those were relaxed by a learned potential and then loosely by DFT, which in a few left the potential's cell as it was.", "Without spin–orbit coupling, which lowers free atoms of Tl, Pb, Bi and Po, the cohesive energy is too high.", "A label such as Bi1 counts that element's sites, in the structure's order.", "The formation energy is relative to rhombohedral Bi, trigonal Te and orthorhombic S₈.", "Its two gaps alone don't show whether spin–orbit coupling has inverted the bands.", "Without spin–orbit coupling, the gap in r²SCAN+rVV10 of a compound of Pb, Bi or Po can be far wider than the real one, as it is in PbTe and Bi₂Te₃.", "With spin–orbit coupling a gap in r²SCAN+rVV10 is usually too narrow, unless the bands are inverted, so it needn't be nearer the real one than the gap without."], "caution": "Some of these results are doubtful; see the notes after them.", "values": {"formation_energy_eV_per_atom": -0.244, "energy_above_hull_meV_per_atom": 95, "cohesive_energy_eV_per_atom": 2.88, "band_gap_eV": 0.41, "gap_is_direct": false, "least_direct_gap_eV": 0.73, "density_g_per_cm3": 7.23, "volume_Å3_per_atom": 32.39, "magnetic_order": "none", "formation_energy_with_spin_orbit_eV_per_atom": -0.151, "band_gap_with_spin_orbit_eV": 0.09, "least_direct_gap_with_spin_orbit_eV": 0.34, "dimensions_of_bonding": 3, "is_polar": false, "nearest_neighbours_Å": {"Bi–S": 2.71, "Bi–Te": 3.03}, "neighbours": {"Bi1": "3 S (2 at 2.71 and 1 at 2.73 Å) and 4 Te (1 at 3.27, 1 at 3.30 and 2 at 3.62 Å)", "Bi2": "6 Te at 3.03 to 3.27 Å [BiTe₆ octahedron, angles 83 to 93°]", "Te1": "4 Bi (2 at 3.03, 1 at 3.27 and 1 at 3.30 Å)", "Te2": "6 Bi at 3.04 to 3.62 Å", "S": "3 Bi (2 at 2.71 and 1 at 2.73 Å)"}, "lowest_mixture_of_other_formulas": [{"formula": "Bi2Te3", "space_group": "R-3m", "share_of_atoms": 0.667, "formation_energy_eV_per_atom": -0.268, "structure_is_from": "the Materials Project"}, {"formula": "Bi2S3", "space_group": "Pnma", "share_of_atoms": 0.333, "formation_energy_eV_per_atom": -0.454, "structure_is_from": "the Materials Project"}], "energy_above_that_mixture_meV_per_atom": 86, "lower_form_from_a_second_start": {"space_group": "P2_1/m", "cell": {"a": 7.608, "b": 4.274, "c": 12.811, "beta": 124.44}, "sites": [["Bi", "2e", 0.2254, 0.25, 0.1348], ["Bi", "2e", 0.2748, 0.25, 0.5315], ["Te", "2e", 0.755, 0.25, 0.3118], ["Te", "2e", 0.7581, 0.25, 0.674], ["S", "2e", 0.8024, 0.25, 1.0112]]}}, "measured": ["Measured on Bi2Te2S (R-3m): band gap 0.22 eV (polycrystal, from the Seebeck coefficient against temperature).", "Measured on Bi2Te2S (tetradymite, R-3m): density 7.3 g/cm³.", "Measured on Bi2Te2S (tetradymite, R-3m): density 7.3 g/cm³ (natural mineral).", "Measured on Bi2Te2S (tetradymite, R-3m): density 7.237 g/cm³ (natural mineral).", "Measured on Bi2Te2S (R-3m): volume 32.29 Å³/atom (diffraction)."], "structure": {"cell": {"a": 6.237, "b": 4.355, "c": 12.187, "beta": 101.94}, "sites": [["Bi", "2e", 0.0998, 0.25, 0.1448], ["Bi", "2e", 0.2817, 0.25, 0.5925], ["Te", "2e", 0.6317, 0.25, 0.2312], ["Te", "2e", 0.8039, 0.25, 0.6124], ["S", "2e", 0.7722, 0.25, 0.9571]], "relaxed_in": "r²SCAN+rVV10", "before_relaxation": {"source": "a calculated one from the Alexandria database", "space_group": "P2_1/m", "cell": {"a": 6.294, "b": 4.442, "c": 12.308, "beta": 102.11}, "sites": [["Bi", "2e", 0.0951, 0.25, 0.144], ["Bi", "2e", 0.2828, 0.25, 0.5906], ["Te", "2e", 0.6339, 0.25, 0.2337], ["Te", "2e", 0.7986, 0.25, 0.6108], ["S", "2e", 0.776, 0.25, 0.9547]]}}, "notes_on_the_results": {"notes": ["With a gap as narrow as this crystal's, r²SCAN+rVV10 can put the wrong valley lowest, as it does in Ge.", "Through its 4 Te and 3 S, Bi1 shares edges with 9 Bi, and corners with 4 Bi. Through its 6 Te, Bi2 shares edges with 11 Bi, and corners with 4 Bi (Bi–Te–Bi 171 to 175°).", "Started from a learned potential's guess instead, DFT relaxes the crystal into another form, with space group P2_1/m and 34.35 Å³ per atom, which is 41 meV per atom lower.", "Neighbours in that form: Bi1 has 3 S (1 at 2.66 and 2 at 2.77 Å) and 3 Te (2 at 3.20 and 1 at 3.32 Å) [BiS₃Te₃ octahedron, angles 84 to 101°]. Bi2 has 6 Te at 3.03 to 3.31 Å [BiTe₆ octahedron, angles 79 to 97°]. Te1 has 4 Bi (2 at 3.03, 1 at 3.31 and 1 at 3.32 Å). Te2 has 5 Bi (1 at 3.04, 2 at 3.20 and 2 at 3.29 Å). S has 3 Bi (1 at 2.66 and 2 at 2.77 Å). The shortest Bi–Bi distance is 3.85 Å.", "The other values and the later notes are of the crystal, and not of that form.", "The crystal lies 95 meV per atom above another structure of this formula, a measured one (COD 9012420) in space group R-3m. That structure has a formation energy of −0.339 eV per atom and 32.7 Å³ per atom, and is listed with 5 atoms in its primitive cell. On its own mesh of k-points, that structure's gap is 0.8 eV in r²SCAN+rVV10 (a full calculation, which looks between those k-points, may find it up to 1 eV narrower, or closed).", "No moments survive from a start with parallel spins.", "The band gap is indirect, from a point near k = (0, 0.1, 0) to a point near k = (0.5, 0.45, −0.48). The least direct gap lies at a point near k = (0.5, 0.44, 0). Here k is in the reciprocal axes of the conventional cell."]}, "run_times": {"relaxation_and_ground_state": ["The learned potential PET-MAD, first guess at the structure, which DFT may not use (10 atoms): 21 s on 4 vCPUs (Intel Xeon).", "r²SCAN+rVV10 single point, 3 runs (10 atoms): from 10 s (40 k-points) to 17 s (36 k-points, spin-polarised) on 4 vCPUs (AMD EPYC), summing to 44 s.", "r²SCAN+rVV10 single point (10 atoms, 120 k-points): 10 s on 16 vCPUs (AMD EPYC).", "r²SCAN+rVV10 relaxation, 4 runs (10 atoms): from 8 s (36 k-points, 5 steps) to 19 s (120 k-points, 6 steps) on 16 vCPUs (AMD EPYC), summing to 51 s.", "r²SCAN+rVV10 single point with band energies, 5 runs (10 atoms, 80 k-points): from 6 s (bands at 53 k-points) to 15 s (bands at 128 k-points) on 16 vCPUs (AMD EPYC), summing to 53 s.", "r²SCAN+rVV10+SOC single point with band energies, 2 runs (10 atoms, 40 k-points): 16 s (with a search for the band edges over many further k-points) and 25 s (bands at 18 k-points) on 16 vCPUs (AMD EPYC).", "Together these used 46 vCPU-minutes."]}}